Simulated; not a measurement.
{"formula": "CaBi4Cu3O12", "space_group": "Im-3", "property": "relaxed structure and formation energy", "method": {"name": "r²SCAN+U (U = 3 eV on Cu)", "program": "dft", "known_error": "On oxides, oxysalts and halides of mono- and divalent Cu in our tests, each left out of the fit of its elements' energies, it missed measured formation enthalpies by 0.02 eV per atom on average. Its competing phases and elements may have used any of our builds. Put on one zero, their energies agreed within 0.13 meV per atom in nine of ten, but about one magnetic run in fifty ended in another state."}, "notes": ["A learned potential took the relaxation's first steps, and DFT finished it. No distortion of lower symmetry was looked for, except any that an order of spins or orbitals brings, so the crystal may be unstable against one.", "The values with spin–orbit coupling rest on a further run, with no atom moved and the spins started along c. All the others leave it out. In our tests on four compounds of Pb, formation energies lay 0.12 eV per atom below measured enthalpies on average without the coupling, and 0.03 below with it.", "The hull is built from a list of measured and predicted phases of these elements, in the same method. Most of those were relaxed by a learned potential and then loosely by DFT, which in a few left the potential's cell as it was.", "The energies of the metals with a U, and of O₂, F₂ and Cl₂, each have a shift that is fitted to measured formation enthalpies.", "The formation energy is relative to fcc Ca, rhombohedral Bi, Cu's fitted energy and O₂'s fitted energy.", "Our list of phases has no other structure of this formula, so none was compared.", "The relaxed crystal is itself among the listed phases, one from the Materials Project.", "r²SCAN+U can choose the wrong magnetic order, or give one to a crystal that really has none."], "caution": "Some of these results are doubtful; see the notes after them.", "values": {"formation_energy_eV_per_atom": -1.217, "energy_above_hull_meV_per_atom": 100, "band_gap_eV": 0.0, "states_at_fermi_level_per_eV_per_atom": 0.13, "unenhanced_sommerfeld_coefficient_mJ_per_K2_per_mol_of_atoms": 0.31, "density_g_per_cm3": 7.91, "volume_Å3_per_atom": 13.21, "magnetic_order": "antiferromagnetic", "kind_of_order_is_decided_in_this_method": true, "net_moment_μB_per_formula_unit": 0.0, "formation_energy_with_spin_orbit_eV_per_atom": -1.119, "band_gap_with_spin_orbit_eV": 0.0, "states_at_fermi_level_with_spin_orbit_per_eV_per_atom": 0.14, "dimensions_of_bonding": 3, "is_polar": false, "nearest_neighbours_Å": {"Cu–O": 1.98, "Bi–O": 2.21, "Ca–O": 2.85}, "neighbours": {"Ca": "12 O at 2.85 Å [CaO₁₂ icosahedron]", "Bi": "6 O at 2.21 Å [BiO₆ octahedron]", "Cu": "4 O at 1.98 Å [CuO₄ square, angles 81 to 99°]", "O": "1 Cu at 1.98 Å, 2 Bi at 2.21 Å and 1 Ca at 2.85 Å"}, "shortest_distances_of_other_pairs_Å": {"Ca–Bi": 3.5, "Bi–Cu": 3.5}, "lowest_mixture_of_other_formulas": [{"formula": "BiO2", "space_group": "C2/c", "share_of_atoms": 0.3, "formation_energy_eV_per_atom": -1.199, "structure_is_from": "the Materials Project"}, {"formula": "Ca2Bi2O7", "space_group": "Imma", "share_of_atoms": 0.275, "formation_energy_eV_per_atom": -1.955, "structure_is_by_analogy": true}, {"formula": "CuO", "space_group": "C2/c", "share_of_atoms": 0.25, "formation_energy_eV_per_atom": -0.813, "structure_is_from": "the Materials Project"}, {"formula": "Bi2CuO4", "space_group": "P4/ncc", "share_of_atoms": 0.175, "formation_energy_eV_per_atom": -1.241, "structure_is_from": "the Materials Project"}], "energy_above_that_mixture_meV_per_atom": 100}, "structure": {"cell": {"a": 8.085}, "sites": [["Ca", "2a", 0, 0, 0], ["Bi", "8c", 0.25, 0.25, 0.25], ["Cu", "6b", 0, 0.5, 0.5], ["O", "24g", 0, 0.1591, 0.3146]], "relaxed_in": "r²SCAN+U (U = 3 eV on Cu)", "before_relaxation": {"source": "a calculated one from the Alexandria database", "space_group": "Im-3", "cell": {"a": 8.205}, "sites": [["Ca", "2a", 0, 0, 0], ["Bi", "8c", 0.25, 0.25, 0.25], ["Cu", "6b", 0, 0.5, 0.5], ["O", "24g", 0, 0.1543, 0.3205]]}}, "notes_on_the_results": {"notes": ["The states at the Fermi level are averaged over about 0.1 eV. Its bands overlap so little that this average may be what gives it most of them, so they and the Sommerfeld coefficient are only rough.", "Through its 12 O, Ca shares faces with 8 Bi, and edges with 6 Cu. Through its 6 O, Bi shares faces with 2 Ca, and corners with 6 Bi (Bi–O–Bi 132°) and 6 Cu. Through its 4 O, Cu shares edges with 2 Ca, and corners with 8 Bi.", "Occupations of the d shells' natural orbitals, out of 1 for each spin, with U = 3 eV on Cu: Cu, majority 1.00, 0.99 × 2, 0.98 × 2 and minority 1.00, 0.99 × 2, 0.98, 0.42.", "The electrons with a U may settle in several states, and this is the lowest that a search found in this cell.", "It has no gap, as the valence and conduction bands overlap, by at least 0.20 eV.", "With spin–orbit coupling it has no gap, as the valence and conduction bands overlap by at least 0.19 eV. Without it there is none, as they overlap by at least 0.20 eV. The two overlaps come from different k-points, so a change in them needn't all be the coupling's.", "The crystal comes out as a metal with its U, which suits insulators: a U favours moments, and an order of charges or orbitals that would open a gap can be missed."]}, "run_times": {"relaxation_and_ground_state": ["The learned potential PET-MAD, first guess at the structure, which DFT may not use (20 atoms): 15 s on 4 vCPUs (AMD EPYC).", "r²SCAN+U single point, 7 runs: from 12 s (20 atoms, 4×4×4 k-mesh, light settings) to 38 s (20 atoms, 4×4×4 k-mesh, spin-polarised, light settings) on 4 vCPUs (Intel Xeon), summing to 2.9 min.", "r²SCAN+U single point, 5 runs (spin-polarised): from 13 s (40 atoms, 32 k-points, light settings) to 77 s (40 atoms, 6×6×6 k-mesh) on 16 vCPUs, summing to 2.5 min.", "r²SCAN+U search for the lowest filling of the orbitals, 2 runs (spin-polarised, light settings): 18 s (20 atoms, 3×3×3 k-mesh) and 20 s (40 atoms, 4 k-points) on 4 vCPUs (Intel Xeon).", "r²SCAN+U relaxation (20 atoms, 6×6×6 k-mesh, spin-polarised, 5 steps): 27 s on 16 vCPUs (Intel Xeon).", "r²SCAN+U single point with band energies, 4 runs (40 atoms, 6×6×6 k-mesh, spin-polarised): from 27 s (bands at 23 k-points) to 4.4 min (bands at 101 k-points) on 16 vCPUs, summing to 7.2 min.", "r²SCAN+U single point with density of states (40 atoms, 32 k-points, 256-point k-mesh for the density of states, spin-polarised): 52 s on 16 vCPUs (Intel Xeon).", "r²SCAN+U+SOC single point with density of states (40 atoms, 32 k-points, 256-point k-mesh for the density of states): 2.6 min on 16 vCPUs (AMD EPYC).", "r²SCAN+U+SOC single point with band energies (40 atoms, 32 k-points, bands at 9 k-points): 4.8 min on 16 vCPUs (Intel Xeon).", "Together these used 5.2 vCPU-hours."]}}